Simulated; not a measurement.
{"formula": "RbTlNpF6", "space_group": "P-31c", "property": "electric field gradients and quadrupole couplings", "method": {"name": "r²SCAN+U (U = 1 eV on Np)", "program": "dft", "known_error": "In our tests on 74 crystals, none a known magnet or with a U, 83 quadrupole couplings lay typically 10% from the measured ones, but small ones can be far off, and in four salts with nearly degenerate d orbitals Fe's Mössbauer splittings were mostly 1.6 to 3 times too large."}, "notes": ["The gradients are for atoms at rest. Vzz is the tensor's principal value of largest size. A coupling is the size of eQVzz/h, for the isotope's tabulated quadrupole moment Q (Stone, IAEA, INDC(NDS)-0833, 2021).", "Spin–orbit coupling is left out, which can move the gradients at and beside Tl and Np. In our tests it moved some heavy elements' by next to nothing, and Bi's in Bi₂Se₃ by over half.", "We haven't compared a gradient at Tl with measurement, so the known error doesn't cover it.", "The gradients are those of the magnetic state, whose order, uneven filling of the orbitals or slight distortion can give a site a gradient or an asymmetry that the structure's symmetry forbids. Where it makes a site's atoms differ, the largest is given. An NQR line leaves out the hyperfine field of that order, which would split it.", "The remaining notes are on the crystal's structure and ground state.", "The ground state's moments on neptunium are the spins alone, without the orbital moments that spin–orbit coupling brings. The real moments on neptunium, and their order, may be quite different, or they may vanish.", "With spin–orbit coupling a gap in r²SCAN+U is usually too narrow, so it needn't be nearer the real one than the gap without.", "r²SCAN+U can choose the wrong magnetic order, or give one to a crystal that really has none."], "caution": "The crystal's structure or ground state is in some doubt; see the notes after the results.", "structure": {"cell": {"a": 6.939, "c": 9.08}, "sites": [["Rb", "2c", "1/3", "2/3", 0.25], ["Tl", "2b", 0, 0, 0], ["Np", "2d", "2/3", "1/3", 0.25], ["F", "12i", 0.0711, 0.3995, 0.6218]], "relaxed_in": "r²SCAN+U (U = 1 eV on Np)", "starting_structure": "a calculated one from the Alexandria database"}, "values": {"sites": {"Rb": {"Vzz_1e21_V_per_m2": 3.4, "asymmetry": 0.0, "Vzz_axis": "along c", "isotope": "87Rb", "quadrupole_coupling_size_MHz": 11.0, "highest_NQR_line_MHz": 5.48}, "Tl": {"Vzz_1e21_V_per_m2": 9.82, "asymmetry": 0.0}, "Np": {"Vzz_1e21_V_per_m2": null}, "F": {"Vzz_1e21_V_per_m2": 3.22, "asymmetry": 0.29}}}, "ground_state": {"method": "r²SCAN+U", "program": "dft", "energy_above_hull_meV_per_atom": 64, "magnetic_order": "ferromagnetic", "kind_of_order_is_decided_in_this_method": false}, "notes_on_the_results": {"notes": ["In 10²¹ V/m², Vzz comes out as +28.1 (asymmetry 0.00) at Np. That isn't given as a value, since the f shell may be partly filled, and this calculation can't be relied on for which of its orbitals are filled.", "The remaining notes are on the crystal's structure and ground state.", "The magnetic order is undecided, since the lowest states are too close to rank with confidence.", "The electrons with a U may settle in several states, and this is the lowest that a search found in this cell."]}, "run_times": {"this_property": ["r²SCAN+U single point with electric field gradients (18 atoms, 108 k-points, spin-polarised): 24 s on 16 vCPUs (Intel Xeon)."]}}